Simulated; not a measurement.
{"formula": "Y2ScAu3", "space_group": "P4/mmm", "property": "optical response and colour of a metal", "method": {"name": "r²SCAN", "program": "dft", "known_error": "In our tests on 21 metals, its reflectance near 633 nm missed the measured one by 4 percentage points in the median, but by 19 to 28 in copper, TiN and AuAl₂, and in an earlier test by 38 in VN."}, "notes": ["The spectrum is that of independent particles, without local fields or spin–orbit coupling. The free electrons' damping isn't calculated, but taken as 0.1 eV. The transitions between bands are smeared by 0.1 eV, and their lifetimes, which would smooth peaks and dips, are left out.", "A reflectance is a flat surface's at normal incidence, and the colour is that of its mirror reflection in daylight. They and ε are means over polarisations. The film is free-standing and has that mean ε, and the sunlight is AM1.5G. The sphere is far smaller than the wavelength, and a value for a range is a mean over photon energy. The dip is the lowest clear local minimum from 390 to 750 nm, and its place is only rough.", "r²SCAN puts the filled d bands of Au too high, so any transitions from them begin too low, in a true metal by some tenths of an eV.", "The lowest plasmon is taken as the first energy at which ε₁ rises through zero with an ε₂ under 2, or under 5 if that zero is sharp. The strongest peak of energy loss can lie far higher. Over 8 eV ε₁ often grazes zero, so the plasmon can be many eV wide, and another zero could have counted. Its energy hasn't been tested against measurement."], "values": {"unscreened_plasma_energy_of_free_electrons_eV": 5.18, "least_unscreened_plasma_energy_over_polarisations_eV": 4.47, "polarisation_of_plasmon_and_onset": "across c", "lowest_plasmon_eV": 12.17, "interband_onset_eV": null, "reflectance_percent": {"450 nm": 29, "550 nm": 35, "633 nm": 50, "650 nm": 54}, "permittivity_at_633_nm": {"ε1": -3.4, "ε2": 5.9}, "dip_in_reflectance": {"wavelength_nm": 480, "reflectance_percent": 28}, "interband_ε2": {"0.5 eV": 68, "0.75 eV": 47, "1 eV": 22, "1.25 eV": 9.7, "1.5 eV": 7.0, "2 eV": 5.5, "3 eV": 7.8, "5 eV": 6.8}, "plasmonic_quality_−ε1/ε2_at_633_nm": 0.57, "colour_CIELAB": {"L*": 67, "a*": 10, "b*": 10, "C*": 14}, "sunlight_absorbed_by_an_opaque_piece_percent": 39, "daylight_through_a_10_nm_film_percent": 55, "width_of_hyperbolic_range_eV": 0.0, "absorption_of_a_small_sphere_in_water_um2_per_um3": {"400 to 700 nm": 28, "700 to 1350 nm": 7.2}, "mean_interband_ε2_from_800_to_2500_nm": 28}, "structure": {"cell": {"a": 3.517, "c": 10.558}, "sites": [["Y", "2g", 0, 0, 0.3269], ["Sc", "1a", 0, 0, 0], ["Au", "1d", 0.5, 0.5, 0.5], ["Au", "2h", 0.5, 0.5, 0.1482]], "relaxed_in": "r²SCAN", "starting_structure": "a calculated one from the Alexandria database"}, "ground_state": {"method": "r²SCAN", "program": "dft", "energy_above_hull_meV_per_atom": 38, "magnetic_order": "none"}, "notes_on_the_results": {"notes": ["The free electrons' plasma energy is 5.18 eV (5.5 across c and 4.5 along c). The plasmon is given for light polarised across c, where the crystal conducts best. That polarisation's ε₁ first rises through zero at 2.26 eV, but with an ε₂ of 5.6 that is too damped to count as a plasmon. The lowest zero that is sharp, or has little loss, is the plasmon at 12.17 eV.", "Up to 8 eV, the mean ε₂ of the transitions between bands has local peaks of 8.7 at 3.4 eV and 9.4 at 5.8 eV. For light polarised across c, the ε₂ of the transitions between bands is already over 1 at 0.3 eV, the lowest energy that is looked at, so no onset is given. A clear window, in which it stays under 1 just above the plasmon, is looked for only where the plasmon lies under 5 eV.", "Between 0.5 and 5 eV, a small sphere of it in water absorbs with its most prominent peak at 1.98 eV, where its cross-section for each volume is 36 μm² per μm³ and ε is −3.0 + 5.7i for the polarisation that absorbs most. By 5 eV that cross-section has risen further, to 43. The sphere's plasmon needs ε₁ near −3.5 and a small ε₂.", "From 5.75 eV to 6.02 eV, ε₁ is negative for one polarisation and positive for another, and that is the widest of several such stretches. But to count as hyperbolic it has to be larger in size than ε₂ in both, and no such range is 0.05 eV wide. Within that stretch it comes nearest at 5.93 eV, where ε is −0.89 + 8.4i across c and 1.3 + 11i along c."]}, "run_times": {"this_property": ["r²SCAN single point with independent-particle optics (6 atoms, 432 k-points, 101 bands, k·p interpolation between the k-points): 52 s on 4 vCPUs (AMD EPYC)."]}}